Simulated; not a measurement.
{"formula": "Hf3Zr3CoGa2", "space_group": "P-62m", "property": "orbital make-up of the electronic states", "method": {"name": "r²SCAN, with Löwdin's projections of the states", "program": "our DFT code", "known_error": "In our tests on 61 crystals, our DFT code and VASP agreed within 0.05 eV on a centre and 1 point on a share nine times in ten, but another choice of orbitals often changes a share by 10 to 60% of itself, and typically moves a centre by 0.1 eV, or by 0.3 for an early metal's d and 0.7 for a metal's p."}, "notes": ["Our DFT code projects the states on free atoms' orbitals, made orthogonal by Löwdin's method, and our own script averages over energy, so counts and shares are approximate.", "A shell's centre is the mean energy of the middle 80% of its filled states, over all its element's atoms, and its marks are the means around their 10% and 90% points. Its count includes its share of the bonds, so a formally empty shell has one too.", "Energies are from the Fermi level, and states are counted down to −12 eV, or −17 for Hf 5d, Zr 4d, Ga 4s and Ga 4p. A shell may have gaps between its marks, so its centre is a mean and needn't be a level. Weight in a distant band can pull a mark far out, and the centre too.", "Densities of states are of both spins, and are converged to about 5%, except beside narrow peaks and in dips. Those at the Fermi level are averaged over about 0.1 eV, so beside a steep edge they take in its tail.", "The rest of the states lies in shells that aren't named, such as most elements' outer s, or in no orbital, as between the atoms. Most metals' empty p shells aren't projected on, so their neighbours' counts and shares take in part of that weight.", "These states are calculated without spin–orbit coupling, which would split Hf 5d.", "The remaining notes are on the crystal's structure and ground state.", "r²SCAN puts the magnetic metals Cr, Fe and Co too low in energy beside many of their compounds, so one that has been made can seem unstable, most of all where that element is among its competing phases."], "caution": "The crystal's structure or ground state is in some doubt; see the notes after the results.", "values": {"filled_shells": {"Hf 5d": {"electrons_per_atom": 3.0, "centre_eV": -1.71, "lower_mark_eV": -3.8, "upper_mark_eV": -0.3}, "Zr 4d": {"electrons_per_atom": 3.1, "centre_eV": -1.43, "lower_mark_eV": -4.3, "upper_mark_eV": -0.2}, "Co 3d": {"electrons_per_atom": 7.9, "centre_eV": -2.12, "lower_mark_eV": -3.0, "upper_mark_eV": -0.9}, "Ga 4s": {"electrons_per_atom": 1.2, "centre_eV": -6.38, "lower_mark_eV": -7.7, "upper_mark_eV": -3.1}, "Ga 4p": {"electrons_per_atom": 2.5, "centre_eV": -2.04, "lower_mark_eV": -4.5, "upper_mark_eV": -0.5}}, "states_at_the_fermi_level_per_eV_per_atom": 1.04, "mean_states_per_eV_per_atom_in_ranges_from_the_fermi_level": {"−1.5 to 0 eV": 1.12, "−0.3 to 0 eV": 1.13, "0 to 0.3 eV": 0.87, "0 to 1.5 eV": 0.66}, "shares_at_the_fermi_level_percent": {"Zr 4d": 42, "Hf 5d": 31, "Ga 4p": 7, "Co 3d": 7, "the rest": 12}, "states_at_the_fermi_level_per_eV_per_atom_of_its_element": {"Hf 5d": 0.98, "Zr 4d": 1.33, "Co 3d": 0.64, "Ga 4s": 0.022, "Ga 4p": 0.34}}, "structure": {"cell": {"a": 7.762, "c": 3.366}, "sites": [["Hf", "3f", 0.2456, 0, 0], ["Zr", "3g", 0.5963, 0, 0.5], ["Co", "1b", 0, 0, 0.5], ["Ga", "2c", "1/3", "2/3", 0]], "relaxed_in": "r²SCAN", "starting_structure": "a calculated one from the Open Quantum Materials Database"}, "ground_state": {"method": "r²SCAN", "program": "our DFT code", "energy_above_hull_meV_per_atom": 13, "magnetic_order": "ferromagnetic", "kind_of_order_is_decided_in_this_method": false}, "notes_on_the_results": {"notes": ["Within 1.5 eV of the Fermi level the density of states, per eV and atom and averaged over about 0.1 eV, is highest (1.40) at −0.35 eV. It stays above half of that from −1.53 to +0.28 eV, which reaches beyond those 1.5 eV. Within 1.5 eV of the Fermi level it is lowest (0.56) at +0.60 eV.", "The remaining notes are on the crystal's structure and ground state.", "The magnetic order is undecided, since the lowest states are too close to rank with confidence. DFT often gives a metal weak moments that the real one lacks, so this one's may not be real."]}, "run_times": {"this_property": ["Our DFT code, r²SCAN single point with density of states, 2 runs (9 atoms, 2,000-point k-mesh for the density of states, spin-polarised): 90 s (396 k-points) and 2.3 min (1,024 k-points) on 16 vCPUs (AMD EPYC)."]}}